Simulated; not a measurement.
{"formula": "SrTcO4I", "space_group": "C2/m", "property": "relaxed structure and formation energy", "method": {"name": "r²SCAN+rVV10", "program": "dft"}, "notes": ["DFT took every step of the relaxation. No distortion of lower symmetry was looked for, except any that an order of spins or orbitals brings, so the crystal may be unstable against one.", "The values with spin–orbit coupling rest on a further run, with no atom moved. All the others leave it out.", "The hull is built from a list of measured and predicted phases of these elements, in the same method. Most of those were relaxed by a learned potential and then loosely by DFT, which in a few left the potential's cell as it was.", "In our tests the cohesive energies of 22 transition metals missed by 0.4 eV per atom on average, and a compound carries its elements' errors in proportion.", "The density takes Tc's mass number as 98.", "A label such as O1 counts that element's sites, in the structure's order.", "Our list of phases has no other structure of this formula, so none was compared.", "Technetium has no stable isotope, so this crystal is radioactive.", "The gap in r²SCAN+rVV10 is typically 20 to 30% too narrow, by our tests.", "With spin–orbit coupling a gap in r²SCAN+rVV10 is usually too narrow, so it needn't be nearer the real one than the gap without."], "caution": "Some of these results are doubtful; see the notes after them.", "values": {"formation_energy_eV_per_atom": -1.944, "energy_above_hull_meV_per_atom": 27, "cohesive_energy_eV_per_atom": 5.01, "band_gap_eV": 1.52, "gap_is_direct": false, "least_direct_gap_eV": 1.56, "density_g_per_cm3": 3.85, "volume_Å3_per_atom": 23.18, "magnetic_order": "none", "formation_energy_with_spin_orbit_eV_per_atom": -1.94, "band_gap_with_spin_orbit_eV": 1.35, "least_direct_gap_with_spin_orbit_eV": 1.42, "dimensions_of_bonding": 3, "is_polar": false, "nearest_neighbours_Å": {"Tc–O": 1.71, "Sr–O": 2.48, "Sr–I": 3.23}, "neighbours": {"Sr": "4 O (1 at 2.48, 2 at 2.49 and 1 at 2.52 Å) and 2 I at 3.23 and 3.38 Å [SrO₄I₂ octahedron, angles 70 to 110°]", "Tc": "4 O (2 at 1.71 and 2 at 1.72 Å) [TcO₄ tetrahedron]", "O1": "1 Tc at 1.72 Å and 1 Sr at 2.48 Å", "O2": "1 Tc at 1.72 Å and 1 Sr at 2.52 Å", "O3": "1 Tc at 1.71 Å and 1 Sr at 2.49 Å", "I": "2 Sr at 3.23 and 3.38 Å (92° apart)"}, "lowest_mixture_of_other_formulas": [{"formula": "SrTc2O8", "space_group": "R-3", "share_of_atoms": 0.786, "formation_energy_eV_per_atom": -1.979, "structure_is_from": "Alexandria"}, {"formula": "SrI2", "space_group": "Pnma", "share_of_atoms": 0.214, "formation_energy_eV_per_atom": -1.944, "structure_is_from": "the Materials Project"}], "energy_above_that_mixture_meV_per_atom": 27}, "structure": {"cell": {"a": 11.392, "b": 7.416, "c": 8.568, "beta": 116.27}, "sites": [["Sr", "4i", 0.2284, 0, 0.1868], ["Tc", "4i", 0.3956, 0, 0.7253], ["O", "4i", 0.3569, 0, 0.5077], ["O", "4i", 0.4373, 0, 0.153], ["O", "8j", 0.1697, 0.3143, 0.2245], ["I", "4i", 0.0523, 0, 0.7696]], "relaxed_in": "r²SCAN+rVV10", "before_relaxation": {"source": "a calculated one from the Alexandria database", "space_group": "C2/m", "cell": {"a": 11.572, "b": 7.638, "c": 8.902, "beta": 113.69}, "sites": [["Sr", "4i", 0.2125, 0, 0.1935], ["Tc", "4i", 0.3986, 0, 0.7127], ["O", "4i", 0.3356, 0, 0.4988], ["O", "4i", 0.437, 0, 0.2086], ["O", "8j", 0.152, 0.315, 0.2172], ["I", "4i", 0.0738, 0, 0.7962]]}}, "notes_on_the_results": {"notes": ["The crystal's relaxation moved far from the starting structure.", "Through its 4 O and 2 I, Sr shares an edge with 1 Sr, and corners with 4 Tc. Through its 4 O, Tc shares corners with 4 Sr.", "Started from a learned potential's guess instead, DFT relaxes the crystal into another form, which isn't clearly lower.", "The formation energy is relative to fcc Sr (ferromagnetic in r²SCAN+rVV10, unlike the real metal; the moments lower that metal by about 8 meV per Sr atom), hcp Tc, O₂ molecules and solid I₂.", "No moments survive from a start with parallel spins.", "The band gap is indirect, from the zone-boundary point k = (0.5, 0.5, 0) to the zone-boundary point k = (1, 0, 0). The least direct gap lies at the zone-boundary point k = (1, 0, 0). Here k is in the reciprocal axes of the conventional cell."], "on_the_method": {"known_error": "On compounds with a large volume per atom in our tests, it missed measured formation enthalpies by 0.06 eV per atom and volumes by 1.7% on average. Its competing phases and elements may have used any of our builds. Put on one zero, their energies agreed within 0.13 meV per atom in nine of ten, but about one magnetic run in fifty ended in another state."}}, "run_times": {"relaxation_and_ground_state": ["The learned potential PET-MAD, first guess at the structure, which DFT may not use (14 atoms): 26 s on 4 vCPUs (AMD EPYC).", "r²SCAN+rVV10 single point, 3 runs (14 atoms): from 14 s (18 k-points) to 25 s (30 k-points, spin-polarised) on 4 vCPUs (Intel Xeon), summing to 63 s.", "r²SCAN+rVV10 single point, 2 runs (14 atoms): 8 s (144 k-points) and 11 s (120 k-points) on 16 vCPUs.", "r²SCAN+rVV10 relaxation, 5 runs (14 atoms): from 6 s (30 k-points, 2 steps) to 17 s (18 k-points, 8 steps) on 16 vCPUs, summing to 53 s.", "r²SCAN+rVV10 single point with band energies, 2 runs (14 atoms, 36 k-points): 14 s (bands at 69 k-points) and 18 s (bands at 22 k-points) on 16 vCPUs (Intel Xeon).", "r²SCAN+rVV10+SOC single point with band energies, 2 runs (14 atoms, 18 k-points): 11 s (bands at 11 k-points) and 20 s (with a search for the band edges over many further k-points) on 16 vCPUs (Intel Xeon).", "Together these used 42 vCPU-minutes."]}}